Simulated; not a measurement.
{"series": "Monolayers of NbOI₂'s type, with Nb, Cl and X (Cl above, X below)", "what_changes": "the element X", "about": "These values are gathered from the members' own records, and the series may have further members that aren't given here. A pair of members is compared in the methods that have both. The methods disagree on it if two put it in opposite orders, each by more than any stated margin, and it's otherwise too close to tell if one is within that margin. Signs are counted likewise. A percentage is null where the mean size is within the margin. Agreement between methods doesn't show that they're right.", "quantities": [{"quantity": "the size of the polarisation along x, in pC/m", "methods_and_checks": ["Plane-wave PAW DFT in VASP, for free-standing layers with static nuclei, each in its method's own structure. Any values in HSE06 or the RPA are instead single points on the r²SCAN+rVV10 structures. Each layer's type of structure is assumed, and it may never have been made in that form. The layer has metal–oxygen chains along x, which halogens bridge along y, in a rectangular cell of 8 atoms. Its polar shift is the metals' along x, from midway between their oxygens. The pairing is the difference between the long and short metal–metal distances along y. The barrier is the top of the path over the polar form, with that form's lattice held. Polarisations, energies and gaps weren't checked against measurements. r²SCAN+rVV10's polar displacements are 21% off those measured in bulk crystals."], "members": [{"member": "NbOClBr (Cl above, Br below)", "r²SCAN+rVV10": 137.0, "r²SCAN": 151.0, "PBEsol": 134.0, "LDA": 55.0, "HSE06": 133.0}, {"member": "NbOClI (Cl above, I below)", "r²SCAN+rVV10": 123.0, "r²SCAN": 141.0, "PBEsol": 101.0, "HSE06": 120.0, "LDA": 0.0}], "agreement": {"margin": 2.0, "all methods": {"on_each_member's_sign": {"agree": 1, "disagree": 0, "too_close_to_tell": 1}, "on_each_pair's_order": {"agree": 1, "disagree": 0}}, "r²SCAN against r²SCAN+rVV10": {"on_each_member's_sign": {"agree": 2, "disagree": 0}, "on_each_pair's_order": {"agree": 1, "disagree": 0}, "mean_difference": 16.0, "mean_absolute_difference_as_percent_of_the_mean_size": 12.3, "mean_absolute_difference_in_changes_between_members_as_percent_of_their_mean_size": 28.6}, "PBEsol against r²SCAN+rVV10": {"on_each_member's_sign": {"agree": 2, "disagree": 0}, "on_each_pair's_order": {"agree": 1, "disagree": 0}, "mean_difference": -12.5, "mean_absolute_difference_as_percent_of_the_mean_size": 9.6, "mean_absolute_difference_in_changes_between_members_as_percent_of_their_mean_size": 135.7}, "LDA against r²SCAN+rVV10": {"on_each_member's_sign": {"agree": 1, "disagree": 0, "too_close_to_tell": 1}, "on_each_pair's_order": {"agree": 1, "disagree": 0}, "mean_difference": -102.0, "mean_absolute_difference_as_percent_of_the_mean_size": 78.8, "mean_absolute_difference_in_changes_between_members_as_percent_of_their_mean_size": 292.9}, "HSE06 against r²SCAN+rVV10": {"on_each_member's_sign": {"agree": 2, "disagree": 0}, "on_each_pair's_order": {"agree": 1, "disagree": 0}, "mean_difference": -3.5, "mean_absolute_difference_as_percent_of_the_mean_size": 2.7, "mean_absolute_difference_in_changes_between_members_as_percent_of_their_mean_size": 7.1}}}, {"quantity": "the barrier to uniform reversal with the lattice held, in meV per cell", "methods_and_checks": ["Plane-wave PAW DFT in VASP, for free-standing layers with static nuclei, each in its method's own structure. Any values in HSE06 or the RPA are instead single points on the r²SCAN+rVV10 structures. Each layer's type of structure is assumed, and it may never have been made in that form. The layer has metal–oxygen chains along x, which halogens bridge along y, in a rectangular cell of 8 atoms. Its polar shift is the metals' along x, from midway between their oxygens. The pairing is the difference between the long and short metal–metal distances along y. The barrier is the top of the path over the polar form, with that form's lattice held. Polarisations, energies and gaps weren't checked against measurements. r²SCAN+rVV10's polar displacements are 21% off those measured in bulk crystals."], "members": [{"member": "NbOClBr (Cl above, Br below)", "r²SCAN+rVV10": 18.18, "r²SCAN": 27.81, "PBEsol": 14.88, "LDA": 0.71, "HSE06": 38.0}, {"member": "NbOClI (Cl above, I below)", "r²SCAN+rVV10": 12.85, "r²SCAN": 23.23, "PBEsol": 4.82, "HSE06": 31.03}], "agreement": {"margin": 0.5, "all methods": {"on_each_member's_sign": {"agree": 2, "disagree": 0}, "on_each_pair's_order": {"agree": 1, "disagree": 0}}, "r²SCAN against r²SCAN+rVV10": {"on_each_member's_sign": {"agree": 2, "disagree": 0}, "on_each_pair's_order": {"agree": 1, "disagree": 0}, "mean_difference": 10.0, "mean_absolute_difference_as_percent_of_the_mean_size": 64.5, "mean_absolute_difference_in_changes_between_members_as_percent_of_their_mean_size": 14.1}, "PBEsol against r²SCAN+rVV10": {"on_each_member's_sign": {"agree": 2, "disagree": 0}, "on_each_pair's_order": {"agree": 1, "disagree": 0}, "mean_difference": -5.66, "mean_absolute_difference_as_percent_of_the_mean_size": 36.5, "mean_absolute_difference_in_changes_between_members_as_percent_of_their_mean_size": 88.7}, "HSE06 against r²SCAN+rVV10": {"on_each_member's_sign": {"agree": 2, "disagree": 0}, "on_each_pair's_order": {"agree": 1, "disagree": 0}, "mean_difference": 19.0, "mean_absolute_difference_as_percent_of_the_mean_size": 122.5, "mean_absolute_difference_in_changes_between_members_as_percent_of_their_mean_size": 30.8}}}, {"quantity": "the energy with no polar shift over the polar form's, on that form's lattice, in meV per cell", "methods_and_checks": ["Plane-wave PAW DFT in VASP, for free-standing layers with static nuclei, each in its method's own structure. Any values in HSE06 or the RPA are instead single points on the r²SCAN+rVV10 structures. Each layer's type of structure is assumed, and it may never have been made in that form. The layer has metal–oxygen chains along x, which halogens bridge along y, in a rectangular cell of 8 atoms. Its polar shift is the metals' along x, from midway between their oxygens. The pairing is the difference between the long and short metal–metal distances along y. The barrier is the top of the path over the polar form, with that form's lattice held. Polarisations, energies and gaps weren't checked against measurements. r²SCAN+rVV10's polar displacements are 21% off those measured in bulk crystals."], "members": [{"member": "NbOClBr (Cl above, Br below)", "r²SCAN+rVV10": 32.69, "r²SCAN": 51.69, "PBEsol": 26.41, "LDA": 0.66, "HSE06": 70.94}, {"member": "NbOClI (Cl above, I below)", "r²SCAN+rVV10": 24.13, "r²SCAN": 44.66, "PBEsol": 8.98, "LDA": -0.01, "HSE06": 59.57}], "agreement": {"margin": 0.5, "all methods": {"on_each_member's_sign": {"agree": 1, "disagree": 0, "too_close_to_tell": 1}, "on_each_pair's_order": {"agree": 1, "disagree": 0}}, "r²SCAN against r²SCAN+rVV10": {"on_each_member's_sign": {"agree": 2, "disagree": 0}, "on_each_pair's_order": {"agree": 1, "disagree": 0}, "mean_difference": 19.8, "mean_absolute_difference_as_percent_of_the_mean_size": 69.6, "mean_absolute_difference_in_changes_between_members_as_percent_of_their_mean_size": 17.9}, "PBEsol against r²SCAN+rVV10": {"on_each_member's_sign": {"agree": 2, "disagree": 0}, "on_each_pair's_order": {"agree": 1, "disagree": 0}, "mean_difference": -10.7, "mean_absolute_difference_as_percent_of_the_mean_size": 37.7, "mean_absolute_difference_in_changes_between_members_as_percent_of_their_mean_size": 103.6}, "LDA against r²SCAN+rVV10": {"on_each_member's_sign": {"agree": 1, "disagree": 0, "too_close_to_tell": 1}, "on_each_pair's_order": {"agree": 1, "disagree": 0}, "mean_difference": -28.1, "mean_absolute_difference_as_percent_of_the_mean_size": 98.9, "mean_absolute_difference_in_changes_between_members_as_percent_of_their_mean_size": 92.2}, "HSE06 against r²SCAN+rVV10": {"on_each_member's_sign": {"agree": 2, "disagree": 0}, "on_each_pair's_order": {"agree": 1, "disagree": 0}, "mean_difference": 36.8, "mean_absolute_difference_as_percent_of_the_mean_size": 129.7, "mean_absolute_difference_in_changes_between_members_as_percent_of_their_mean_size": 32.8}}}, {"quantity": "the polar shift along x, in Å", "methods_and_checks": ["Plane-wave PAW DFT in VASP, for free-standing layers with static nuclei, each in its method's own structure. Any values in HSE06 or the RPA are instead single points on the r²SCAN+rVV10 structures. Each layer's type of structure is assumed, and it may never have been made in that form. The layer has metal–oxygen chains along x, which halogens bridge along y, in a rectangular cell of 8 atoms. Its polar shift is the metals' along x, from midway between their oxygens. The pairing is the difference between the long and short metal–metal distances along y. The barrier is the top of the path over the polar form, with that form's lattice held. Polarisations, energies and gaps weren't checked against measurements. r²SCAN+rVV10's polar displacements are 21% off those measured in bulk crystals."], "members": [{"member": "NbOClBr (Cl above, Br below)", "r²SCAN+rVV10": 0.115, "r²SCAN": 0.131, "PBEsol": 0.108, "LDA": 0.041}, {"member": "NbOClI (Cl above, I below)", "r²SCAN+rVV10": 0.109, "r²SCAN": 0.129, "PBEsol": 0.084, "LDA": 0.0}], "agreement": {"margin": 0.01, "all methods": {"on_each_member's_sign": {"agree": 1, "disagree": 0, "too_close_to_tell": 1}, "on_each_pair's_order": {"agree": 0, "disagree": 0, "too_close_to_tell": 1}}, "r²SCAN against r²SCAN+rVV10": {"on_each_member's_sign": {"agree": 2, "disagree": 0}, "on_each_pair's_order": {"agree": 0, "disagree": 0, "too_close_to_tell": 1}, "mean_difference": 0.018, "mean_absolute_difference_as_percent_of_the_mean_size": 16.1, "mean_absolute_difference_in_changes_between_members_as_percent_of_their_mean_size": null}, "PBEsol against r²SCAN+rVV10": {"on_each_member's_sign": {"agree": 2, "disagree": 0}, "on_each_pair's_order": {"agree": 0, "disagree": 0, "too_close_to_tell": 1}, "mean_difference": -0.016, "mean_absolute_difference_as_percent_of_the_mean_size": 14.3, "mean_absolute_difference_in_changes_between_members_as_percent_of_their_mean_size": null}, "LDA against r²SCAN+rVV10": {"on_each_member's_sign": {"agree": 1, "disagree": 0, "too_close_to_tell": 1}, "on_each_pair's_order": {"agree": 0, "disagree": 0, "too_close_to_tell": 1}, "mean_difference": -0.0915, "mean_absolute_difference_as_percent_of_the_mean_size": 81.7, "mean_absolute_difference_in_changes_between_members_as_percent_of_their_mean_size": null}}}, {"quantity": "the gap, in eV", "methods_and_checks": ["Plane-wave PAW DFT in VASP, for free-standing layers with static nuclei, each in its method's own structure. Any values in HSE06 or the RPA are instead single points on the r²SCAN+rVV10 structures. Each layer's type of structure is assumed, and it may never have been made in that form. The layer has metal–oxygen chains along x, which halogens bridge along y, in a rectangular cell of 8 atoms. Its polar shift is the metals' along x, from midway between their oxygens. The pairing is the difference between the long and short metal–metal distances along y. The barrier is the top of the path over the polar form, with that form's lattice held. Polarisations, energies and gaps weren't checked against measurements. r²SCAN+rVV10's polar displacements are 21% off those measured in bulk crystals."], "members": [{"member": "NbOClBr (Cl above, Br below)", "r²SCAN+rVV10": 1.093, "r²SCAN": 1.114, "PBEsol": 0.79, "PBEsol with spin–orbit coupling": 0.777, "LDA": 0.671, "HSE06": 1.839}, {"member": "NbOClI (Cl above, I below)", "r²SCAN+rVV10": 1.041, "r²SCAN": 1.075, "PBEsol": 0.708, "PBEsol with spin–orbit coupling": 0.69, "LDA": 0.565, "HSE06": 1.748}], "agreement": {"margin": 0.02, "all methods": {"on_each_member's_sign": {"agree": 2, "disagree": 0}, "on_each_pair's_order": {"agree": 1, "disagree": 0}}, "r²SCAN against r²SCAN+rVV10": {"on_each_member's_sign": {"agree": 2, "disagree": 0}, "on_each_pair's_order": {"agree": 1, "disagree": 0}, "mean_difference": 0.0275, "mean_absolute_difference_as_percent_of_the_mean_size": 2.6, "mean_absolute_difference_in_changes_between_members_as_percent_of_their_mean_size": 25.0}, "PBEsol against r²SCAN+rVV10": {"on_each_member's_sign": {"agree": 2, "disagree": 0}, "on_each_pair's_order": {"agree": 1, "disagree": 0}, "mean_difference": -0.318, "mean_absolute_difference_as_percent_of_the_mean_size": 29.8, "mean_absolute_difference_in_changes_between_members_as_percent_of_their_mean_size": 57.7}, "PBEsol with spin–orbit coupling against r²SCAN+rVV10": {"on_each_member's_sign": {"agree": 2, "disagree": 0}, "on_each_pair's_order": {"agree": 1, "disagree": 0}, "mean_difference": -0.333, "mean_absolute_difference_as_percent_of_the_mean_size": 31.3, "mean_absolute_difference_in_changes_between_members_as_percent_of_their_mean_size": 67.3}, "LDA against r²SCAN+rVV10": {"on_each_member's_sign": {"agree": 2, "disagree": 0}, "on_each_pair's_order": {"agree": 1, "disagree": 0}, "mean_difference": -0.449, "mean_absolute_difference_as_percent_of_the_mean_size": 42.1, "mean_absolute_difference_in_changes_between_members_as_percent_of_their_mean_size": 103.8}, "HSE06 against r²SCAN+rVV10": {"on_each_member's_sign": {"agree": 2, "disagree": 0}, "on_each_pair's_order": {"agree": 1, "disagree": 0}, "mean_difference": 0.727, "mean_absolute_difference_as_percent_of_the_mean_size": 68.1, "mean_absolute_difference_in_changes_between_members_as_percent_of_their_mean_size": 75.0}}}]}